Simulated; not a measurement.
{"formula": "Rb2VTe3", "space_group": "P-1", "property": "a calculation that gave no result", "of": {"calculation": "a fit to the energies of spin orders", "settings": {"transition": "Néel"}}, "method": {"name": "a fit to the energies of spin orders, for the crystal as relaxed in r²SCAN+rVV10", "program": "The DFT code for the ground state"}, "notes": ["The remaining notes are on the crystal's structure and ground state.", "Without a U, the gap in r²SCAN+rVV10 of a compound with moments on an open d shell can be several times too narrow.", "r²SCAN+rVV10 can choose the wrong magnetic order, or give one to a crystal that really has none."], "structure": {"cell": {"a": 7.53, "b": 7.856, "c": 9.391, "alpha": 72.86, "beta": 70.05, "gamma": 68.83}, "sites": [["Rb", "2i", 0.0886, 0.1843, 0.1403], ["Rb", "2i", 0.368, 0.5352, 0.3135], ["V", "2i", 0.3724, 0.0499, 0.6728], ["Te", "2i", 0.146, 0.3626, 0.721], ["Te", "2i", 0.2789, 0.9257, 0.4891], ["Te", "2i", 0.3893, 0.8174, 0.9179]], "relaxed_in": "r²SCAN+rVV10", "starting_structure": "a calculated one from the Open Quantum Materials Database"}, "ground_state": {"method": "r²SCAN+rVV10", "program": "dft", "energy_above_hull_meV_per_atom": 27, "magnetic_order": "antiferromagnetic"}, "notes_on_the_results": {"notes": ["The calculation in r²SCAN+rVV10 gave no ordering temperature. The couplings were to be fitted to the energies of collinear orders. 9 runs were made, in cells of up to 48 atoms, of which 5 are left out, for moments that changed their sizes or directions. The k-meshes have 18 to 24 points. That leaves too few to fix the couplings, so there are no values. Spins that turn over or change size with their order don't follow a Heisenberg model.", "The remaining notes are on the crystal's structure and ground state.", "The crystal's relaxation began in space group C2/m with 12 atoms in the primitive cell, and didn't keep that symmetry."]}, "run_times": {"this_calculation": ["r²SCAN+rVV10 single point, 12 runs (spin-polarised): from 11 s (24 atoms, 24 k-points) to 2.0 min (48 atoms, 18 k-points) on 16 vCPUs, summing to 12 min."]}}